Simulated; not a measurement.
{"formula": "AgCrHfS4", "space_group": "P2/m", "property": "effective masses", "method": {"name": "r²SCAN without spin–orbit coupling or phonons, as the bare bands' conductivity masses, averaged over each edge's carriers at 300 K", "program": "The DFT code and BoltzTraP2 26.3.1", "known_error": "We have no test on magnets, whose masses depend strongly on the functional."}, "notes": ["A carrier's mass is the harmonic mean over directions.", "The distance to the next band is the least at one k-point, among the states within 0.1 eV of the edge.", "The moments are held in their order, which a real crystal may have lost at 300 K. Another order, even of nearly the same energy, can halve or double a heavy mass.", "The remaining notes are on the crystal's structure and ground state.", "r²SCAN can choose the wrong magnetic order, or give one to a crystal that really has none."], "caution": "The crystal's structure or ground state is in some doubt; see the notes after the results.", "values": {"electron_mass_mₑ": 0.65, "electron_masses_by_direction_mₑ": {"along b": 0.27, "at 7° from [101]": 1.3, "at 10° from [10−1]": 8.4}, "electron_density_of_states_mass_mₑ": 1.9, "effective_density_of_conduction_states_at_300_K_per_cm3": 6.5e+19, "distance_to_the_next_conduction_band_of_its_spin_eV": 0.07, "hole_mass_mₑ": 0.54, "hole_masses_by_direction_mₑ": {"at 12° from [101]": 0.27, "at 10° from [10−1]": 0.83, "along b": 1.6}, "hole_density_of_states_mass_mₑ": 0.81, "effective_density_of_valence_states_at_300_K_per_cm3": 1.8e+19, "distance_to_the_next_valence_band_of_its_spin_eV": 0.0}, "structure": {"cell": {"a": 6.148, "b": 3.594, "c": 6.464, "beta": 90.88}, "sites": [["Ag", "1a", 0, 0, 0], ["Cr", "1c", 0, 0, 0.5], ["Hf", "1h", 0.5, 0.5, 0.5], ["S", "2m", 0.3226, 0, 0.2795], ["S", "2n", 0.1581, 0.5, 0.7131]], "relaxed_in": "r²SCAN", "starting_structure": "a calculated one from the Materials Project"}, "ground_state": {"method": "r²SCAN", "program": "dft", "energy_above_hull_meV_per_atom": 24, "magnetic_order": "antiferromagnetic"}, "notes_on_the_results": {"notes": ["The magnetic cell is twice as large as the crystal's primitive cell. That folds the bands, so the next band can be the same one, brought from another wavevector.", "The remaining notes are on the crystal's structure and ground state.", "Another structure of this formula, one from the Materials Project in space group Imma, lies 20 meV per atom below the crystal.", "Without a U, the gap in r²SCAN of a compound with moments on an open d shell can be several times too narrow."]}, "run_times": {"this_property": ["r²SCAN single point with band energies, 7 runs (14 atoms, 126 k-points, spin-polarised): from 15 s (bands at 1 k-point) to 38 s (bands at 320 k-points) on 16 vCPUs (AMD EPYC), summing to 3.5 min.", "BoltzTraP2, band interpolation and Boltzmann transport (14 atoms, 10 bands, 711 irreducible k-points): 36 s on 4 vCPUs (AMD EPYC).", "Together these used 58 vCPU-minutes."]}}